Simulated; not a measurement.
{"formula": "Mg2ScUO6", "space_group": "R3", "property": "effective masses", "method": {"name": "r²SCAN+U without spin–orbit coupling or phonons, as the bare bands' conductivity masses, averaged over each edge's carriers at 300 K", "program": "The DFT code and BoltzTraP2 26.3.1"}, "notes": ["A carrier's mass is the harmonic mean over directions.", "The distance to the next band is the least at one k-point, among the states within 0.1 eV of the edge.", "A density-of-states mass is that of one band with both spins which would hold as many carriers.", "The moments are held in their order, which a real crystal may have lost at 300 K. Another order, even of nearly the same energy, can halve or double a heavy mass.", "Values are capped at 50 mₑ. A heavier mass is only rough, and the interpolation's noise can make it far too light.", "These masses can depend strongly on the U, and with the same U two codes differed by a quarter in one of our tests. Real carriers in such a crystal may hop as small polarons, which are left out.", "In reality an actinide's 5f bands are much changed by spin–orbit coupling and by correlation, which are left out, so the figures for any edge that is made of them are only a rough guide.", "Coordinates of k are in the reciprocal axes of the conventional cell.", "The remaining notes are on the crystal's structure and ground state.", "The ground state's moments on uranium are the spins alone, without the orbital moments that spin–orbit coupling brings. The real moments on uranium, and their order, may be quite different, or they may vanish.", "In our tests on UO₂, CeO₂ and CeF₃, the gap in r²SCAN+U was about 1 to 3 eV too narrow (against the measured gaps in Chen and Kaltsoyannis, J. Phys. Chem. C 126, 11426, 2022; Lukens et al., Chemical Science, 2023; and Itoh et al., Journal of Luminescence, 2009).", "With spin–orbit coupling a gap in r²SCAN+U is usually too narrow, so it needn't be nearer the real one than the gap without.", "r²SCAN+U can choose the wrong magnetic order, or give one to a crystal that really has none."], "caution": "Some of these results are doubtful; see the notes after them.", "values": {"electron_mass_mₑ": 8.5, "electron_masses_by_direction_mₑ": {"in the ab plane": 11, "along c": 5.9}, "electron_density_of_states_mass_mₑ": 14, "effective_density_of_conduction_states_at_300_K_per_cm3": 1.3e+21, "conduction_bottom_at": "near k = (0.58, −0.12, 0.08)", "distance_to_the_next_conduction_band_of_its_spin_eV": 0.0, "distance_to_the_conduction_bottom_of_the_other_spin_eV": 0.21, "hole_mass_mₑ": "over 50", "hole_masses_by_direction_mₑ": {"in the ab plane": "over 50", "along c": "over 50"}, "hole_density_of_states_mass_mₑ": 33, "effective_density_of_valence_states_at_300_K_per_cm3": 4.7e+21, "valence_top_at": "near k = (0.65, −0.32, 0.21)", "distance_to_the_next_valence_band_of_its_spin_eV": 1.24, "distance_to_the_valence_top_of_the_other_spin_eV": 1.2}, "structure": {"cell": {"a": 5.358, "c": 14.339}, "sites": [["Mg", "3a", 0, 0, 0], ["Mg", "3a", 0, 0, 0.498], ["Sc", "3a", 0, 0, 0.2084], ["U", "3a", 0, 0, 0.7078], ["O", "9b", 0.0102, 0.3026, 0.1065], ["O", "9b", 0.0296, 0.6648, 0.2729]], "relaxed_in": "r²SCAN+U (U = 1 eV on uranium)", "starting_structure": "a calculated one from the Alexandria database"}, "ground_state": {"method": "r²SCAN+U", "program": "dft", "energy_above_hull_meV_per_atom": 37, "magnetic_order": "ferromagnetic", "kind_of_order_is_decided_in_this_method": false}, "notes_on_the_results": {"notes": ["The valence band comes within 0.02 eV of its top at a point near k = (0.58, −0.12, 0.08) too.", "Holes, whose edge lies at a point near k = (0.65, −0.32, 0.21): 100 mₑ in the ab plane and 3300 along c, with a harmonic mean of 150. Their band comes within 0.02 eV of that edge at a point near k = (0.58, −0.12, 0.08), where the gap counts as direct. Their density-of-states mass, that of one band with both spins which would hold as many carriers as all their valleys do, is 32.6 mₑ. At the edge's own wavevector, the next band of its spin lies 1.41 eV lower. Among the states within 0.1 eV of the edge, that vertical distance falls to about 1.24 eV. The other spin's edge lies about 1.20 eV lower.", "The remaining notes are on the crystal's structure and ground state.", "The magnetic order is undecided, since the lowest states are too close to rank with confidence.", "The gap depends on the order: in r²SCAN+U and on the same k-points, another state, with opposed spins and no net moment, has a gap that is 0.09 eV wider."], "on_the_method": {"known_error": "We have no test on magnets or on bands as narrow as its electrons' and holes', whose masses depend strongly on the functional and the U, and whose real carriers often hop as small polarons."}}, "run_times": {"this_property": ["r²SCAN+U single point with band energies, 6 runs (10 atoms, 392 k-points, spin-polarised): from 26 s (bands at 78 k-points) to 69 s (bands at 295 k-points) on 16 vCPUs (Intel Xeon), summing to 4.4 min.", "BoltzTraP2, band interpolation and Boltzmann transport (10 atoms, 10 bands, 386 irreducible k-points): 11 s on 4 vCPUs (Intel Xeon).", "Together these used 71 vCPU-minutes."]}}